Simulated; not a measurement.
{"material": "amorphous Zr₀.₉Ta₀.₁O₂.₀₅ on Si", "family": "amorphous insulators on silicon, germanium and other cubic channels", "design": {"channel": "Si", "host": "Zr", "guest": "Ta", "share": 0.1, "nitrogen": 0}, "what": "one periodic stack of amorphous Zr₀.₉Ta₀.₁O₂.₀₅ and Si(001), with two interfaces", "formula": "Ta4Zr32O90Si88", "method": "A stack is periodic, with two abrupt interfaces on Si(001), and has no native oxide, interlayer, hydrogen or fixed charge. The insulator has just enough extra anions to take the electrons of the faces' cut bonds. The insulator was melted and quenched between the faces by the learned potential PET-MAD, with every mass set to 25 u, under restraints that keep the channel whole, its back bonds free of anions, the anions apart and the film unpolarised. Then r²SCAN relaxed it for up to about eight steps at one k-point, with the channel's inner planes held, and lined up the two sides by the potentials at their atoms. The insulator's edges are medians over 6 cells of the glass alone, which PET-MAD quenched and r²SCAN relaxed. They are from PBE0 with 1/ε∞ of exact exchange, in one snapshot of PET-MAD's zero-point and 300 K vibrations. The channel's edges are HSE06's at r²SCAN's lattice, with the valence edge raised as spin–orbit coupling raises r²SCAN's. The code is our DFT code, but for the channel's lattice and spin–orbit shift and the glass's ε∞, which are VASP's.", "check_against_measurements": {"summary": "This method failed its check, against internal photoemission from one group on 12 channels and photoemission from seven groups on silicon. Between channels, a change in the insulator's conduction edge over the channel's valence edge was 0.68 eV off (root mean square), where 0.5 was allowed and predicting no change gives 0.70. A change of insulator was 0.69 eV off for electrons, against 0.64, and 0.87 for holes, against 0.92. Without silica, both were about twice as far off as predicting no change. Against internal photoemission, the conduction edges of insulators other than silica lay 0.5 eV too low on silicon, on average, and 0.5 eV too high on germanium. Barriers for holes were 0.7 eV too high on average, and Al₂O₃'s and HfO₂'s on silicon 0.9 to 2.3 eV too high. Nine of the alloy channels weren't compared, SiGe among them. The channel's gap, which the barrier for electrons subtracts, is unchecked, as are the density, the permittivity and the bonds.", "properties": {}}, "caveats": ["The potential feels no long-range field, and it sets where the ions near the interface end up, and so the interface's dipole. Melting eight pairs again in r²SCAN moved their mean barriers by up to 0.7 eV, and the standard errors leave that out.", "A stack has a gap if r²SCAN gives it over 0.3 eV at its one k-point. The others are averaged in, and the mean is unsound if they are the majority.", "By our own rule, a cell is partly crystallised if its cations' strongest Bragg peak is over half a perfect crystal's. Glassy ones have 0.15 to 0.4 of it, and some lie between.", "The hybrid's gaps of these glasses can miss those of real films by about 2 eV either way. Silica's is 9.9 eV against a measured 8.9 (Afanas'ev and Stesmans, 2000)."], "why_null": "On silicon, melts by this potential put the conduction edges of Al₂O₃, AlN and ZrO₂ 0.9 to 1.7 eV below those from internal photoemission, so such melts' barriers are left null where the cations are mostly Al or mostly Zr.", "against_photoemission": "This very pair wasn't compared. In the check's ZrO₂ on Si, the insulator's conduction edge over the channel's valence edge is 0.57 eV below the median of 3 series of measurements (whose values span 1.0 eV), and the barrier for holes is 0.30 eV above the median of 3 series of measurements (whose values span 0.6 eV). This design may miss by another amount.", "this_stack": {"electron_barrier_ev": null, "hole_barrier_ev": null, "r2scan_gap_at_one_k_point_ev": 1.196}, "mean_of_all_stacks": {"electron_barrier_ev": null, "hole_barrier_ev": null, "percent_with_a_gap": 100.0}, "partly_crystallised": false, "strongest_bragg_peak_of_the_cations": 0.337, "mean_atom_of_the_channel_faces": {"bonds_to_insulator_anions": 2.0, "bonds_to_insulator_cations": 0.0, "bonds_along_the_face": 0.0, "share_with_under_four_bonds": 0.0}, "largest_force_left_ev_angstrom": 0.061, "quench_ps": 13.8, "structure_from_learned_potential": {"lattice_angstrom": [[10.88, 0.0, 0.0], [0.0, 10.88, 0.0], [0.0, 0.0, 30.276]], "sites_fractional": [["Si", 0.0031, 0.0216, 0.4517], ["Si", 0.2124, 0.2243, 0.451], ["Si", 0.9824, 0.4782, 0.4507], ["Si", 0.2736, 0.7829, 0.4537], ["Si", 0.4962, 0.9741, 0.4527], ["Si", 0.784, 0.2633, 0.4563], ["Si", 0.5157, 0.524, 0.4515], ["Si", 0.7261, 0.7279, 0.448], ["Si", 0.1205, 0.3711, 0.4039], ["Si", 0.3767, 0.1234, 0.4114], ["Si", 0.1207, 0.878, 0.409], ["Si", 0.3743, 0.6317, 0.4067], ["Si", 0.6272, 0.3705, 0.4115], ["Si", 0.875, 0.1303, 0.4031], ["Si", 0.6221, 0.8695, 0.4023], ["Si", 0.8742, 0.6209, 0.406], ["Si", 0.9992, 0.2501, 0.3576], ["Si", 0.2512, 0.0006, 0.3624], ["Si", 0.0007, 0.7492, 0.3618], ["Si", 0.2498, 0.5012, 0.3615], ["Si", 0.5002, 0.2491, 0.3637], ["Si", 0.7494, 0.0004, 0.36], ["Si", 0.4965, 0.7482, 0.3581], ["Si", 0.7466, 0.4957, 0.3614], ["Si", 0.125, 0.125, 0.3144], ["Si", 0.375, 0.375, 0.3144], ["Si", 0.125, 0.625, 0.3144], ["Si", 0.375, 0.875, 0.3144], ["Si", 0.625, 0.125, 0.3144], ["Si", 0.875, 0.375, 0.3144], ["Si", 0.625, 0.625, 0.3144], ["Si", 0.875, 0.875, 0.3144], ["Si", 0.0, 0.0, 0.2695], ["Si", 0.25, 0.25, 0.2695], ["Si", 0.0, 0.5, 0.2695], ["Si", 0.25, 0.75, 0.2695], ["Si", 0.5, 0.0, 0.2695], ["Si", 0.75, 0.25, 0.2695], ["Si", 0.5, 0.5, 0.2695], ["Si", 0.75, 0.75, 0.2695], ["Si", 0.125, 0.375, 0.2246], ["Si", 0.375, 0.125, 0.2246], ["Si", 0.125, 0.875, 0.2246], ["Si", 0.375, 0.625, 0.2246], ["Si", 0.625, 0.375, 0.2246], ["Si", 0.875, 0.125, 0.2246], ["Si", 0.625, 0.875, 0.2246], ["Si", 0.875, 0.625, 0.2246], ["Si", 0.0, 0.25, 0.1797], ["Si", 0.25, 0.0, 0.1797], ["Si", 0.0, 0.75, 0.1797], ["Si", 0.25, 0.5, 0.1797], ["Si", 0.5, 0.25, 0.1797], ["Si", 0.75, 0.0, 0.1797], ["Si", 0.5, 0.75, 0.1797], ["Si", 0.75, 0.5, 0.1797], ["Si", 0.125, 0.125, 0.1348], ["Si", 0.375, 0.375, 0.1348], ["Si", 0.125, 0.625, 0.1348], ["Si", 0.375, 0.875, 0.1348], ["Si", 0.625, 0.125, 0.1348], ["Si", 0.875, 0.375, 0.1348], ["Si", 0.625, 0.625, 0.1348], ["Si", 0.875, 0.875, 0.1348], ["Si", 0.0027, 0.9954, 0.089], ["Si", 0.2536, 0.2481, 0.0884], ["Si", 0.0013, 0.4978, 0.0891], ["Si", 0.2507, 0.751, 0.0879], ["Si", 0.4966, 0.0013, 0.0886], ["Si", 0.7556, 0.2488, 0.0906], ["Si", 0.4985, 0.4999, 0.09], ["Si", 0.7539, 0.7491, 0.0901], ["Si", 0.1298, 0.3745, 0.044], ["Si", 0.3731, 0.1228, 0.0398], ["Si", 0.125, 0.8738, 0.0408], ["Si", 0.3758, 0.6226, 0.0432], ["Si", 0.6337, 0.3798, 0.0479], ["Si", 0.8794, 0.1225, 0.0452], ["Si", 0.6294, 0.8766, 0.0469], ["Si", 0.879, 0.6258, 0.0444], ["Si", 0.0257, 0.2257, 0.0018], ["Si", 0.2272, 0.0142, 0.9924], ["Si", 0.0137, 0.731, 0.9961], ["Si", 0.2282, 0.5213, 0.9975], ["Si", 0.5312, 0.2374, 0.0048], ["Si", 0.7304, 0.0216, 0.0018], ["Si", 0.5292, 0.7298, 0.0043], ["Si", 0.7359, 0.5208, 0.0004], ["O", 0.8829, 0.3749, 0.4686], ["O", 0.7266, 0.8589, 0.577], ["O", 0.266, 0.1009, 0.6426], ["O", 0.2788, 0.7345, 0.5965], ["O", 0.3573, 0.2415, 0.8968], ["Zr", 0.3439, 0.3838, 0.5373], ["O", 0.0454, 0.4786, 0.6473], ["O", 0.6421, 0.5016, 0.5509], ["O", 0.2989, 0.3084, 0.6043], ["O", 0.5827, 0.3548, 0.857], ["O", 0.665, 0.1778, 0.7515], ["Ta", 0.028, 0.848, 0.7089], ["O", 0.1142, 0.1168, 0.4652], ["O", 0.8825, 0.6353, 0.8369], ["Zr", 0.0936, 0.1196, 0.6671], ["O", 0.5103, 0.8261, 0.6189], ["Zr", 0.375, 0.8311, 0.552], ["Zr", 0.5555, 0.8151, 0.7374], ["Zr", 0.8949, 0.5924, 0.6316], ["O", 0.6964, 0.6907, 0.7624], ["Zr", 0.6807, 0.6847, 0.5487], ["O", 0.2732, 0.5842, 0.686], ["O", 0.8546, 0.8739, 0.8518], ["O", 0.136, 0.7627, 0.7469], ["O", 0.3618, 0.1998, 0.8001], ["O", 0.3722, 0.7386, 0.8731], ["O", 0.7405, 0.0823, 0.585], ["O", 0.4353, 0.5165, 0.6218], ["Zr", 0.2476, 0.8963, 0.8813], ["O", 0.1556, 0.5782, 0.8227], ["O", 0.4026, 0.2165, 0.7097], ["O", 0.5701, 0.2613, 0.6218], ["O", 0.652, 0.8174, 0.887], ["Zr", 0.6816, 0.5377, 0.7224], ["O", 0.2691, 0.4766, 0.948], ["O", 0.2069, 0.5005, 0.5721], ["Zr", 0.2391, 0.6122, 0.7533], ["O", 0.1087, 0.3715, 0.8719], ["O", 0.6529, 0.1171, 0.846], ["Ta", 0.2696, 0.2664, 0.7482], ["O", 0.5577, 0.6536, 0.6949], ["O", 0.4313, 0.4894, 0.4936], ["O", 0.0143, 0.5544, 0.9037], ["Zr", 0.7548, 0.9958, 0.5231], ["O", 0.9635, 0.6597, 0.5749], ["O", 0.7852, 0.4706, 0.9527], ["O", 0.9535, 0.7741, 0.949], ["O", 0.4616, 0.9912, 0.748], ["O", 0.337, 0.4318, 0.7622], ["O", 0.0872, 0.8596, 0.846], ["Zr", 0.7432, 0.2836, 0.8053], ["Zr", 0.8341, 0.2088, 0.6213], ["Zr", 0.3394, 0.0036, 0.6951], ["Zr", 0.4761, 0.5026, 0.8065], ["O", 0.3939, 0.9764, 0.8513], ["Zr", 0.9827, 0.3999, 0.7079], ["O", 0.3561, 0.4551, 0.8574], ["O", 0.1262, 0.1237, 0.986], ["O", 0.4997, 0.0536, 0.6539], ["Ta", 0.4717, 0.3731, 0.9026], ["O", 0.4137, 0.6567, 0.7773], ["O", 0.0526, 0.5482, 0.4913], ["Ta", 0.5175, 0.7053, 0.9001], ["O", 0.9452, 0.9967, 0.6803], ["O", 0.5021, 0.5428, 0.9209], ["O", 0.0788, 0.503, 0.7497], ["Zr", 0.4131, 0.1576, 0.5991], ["O", 0.955, 0.7348, 0.6719], ["O", 0.1691, 0.3178, 0.6921], ["O", 0.5866, 0.9916, 0.4949], ["Zr", 0.7459, 0.9968, 0.8874], ["Zr", 0.9167, 0.4027, 0.9139], ["Zr", 0.1185, 0.6348, 0.5436], ["O", 0.8469, 0.526, 0.6954], ["O", 0.8084, 0.3888, 0.6178], ["Zr", 0.5055, 0.048, 0.8094], ["O", 0.6255, 0.1259, 0.9939], ["O", 0.6267, 0.4306, 0.7762], ["O", 0.7303, 0.1178, 0.6691], ["O", 0.9244, 0.9795, 0.4946], ["O", 0.3859, 0.0043, 0.5646], ["Zr", 0.2072, 0.551, 0.8885], ["O", 0.6183, 0.8899, 0.7991], ["O", 0.9707, 0.2812, 0.9563], ["O", 0.6842, 0.9019, 0.699], ["O", 0.6375, 0.6313, 0.9907], ["O", 0.7633, 0.7861, 0.4963], ["O", 0.2007, 0.1034, 0.7323], ["O", 0.9344, 0.923, 0.7594], ["O", 0.7657, 0.9837, 0.9518], ["Zr", 0.7285, 0.7385, 0.8251], ["O", 0.7159, 0.6227, 0.6178], ["Zr", 0.6166, 0.4457, 0.6106], ["O", 0.1613, 0.9249, 0.6796], ["Zr", 0.9824, 0.0129, 0.8265], ["O", 0.9293, 0.2215, 0.6973], ["O", 0.8747, 0.14, 0.7888], ["Zr", 0.4092, 0.6919, 0.6481], ["O", 0.7592, 0.1774, 0.4986], ["O", 0.1194, 0.6238, 0.9897], ["O", 0.5193, 0.3076, 0.9575], ["O", 0.2372, 0.2978, 0.4964], ["O", 0.4831, 0.7817, 0.9564], ["Zr", 0.5774, 0.2197, 0.6896], ["Zr", 0.9851, 0.7374, 0.884], ["O", 0.2303, 0.7517, 0.5058], ["Zr", 0.8254, 0.0659, 0.7282], ["O", 0.5902, 0.6224, 0.8447], ["Zr", 0.6518, 0.9441, 0.6322], ["O", 0.3833, 0.8808, 0.4717], ["O", 0.629, 0.6198, 0.466], ["O", 0.2548, 0.9609, 0.943], ["O", 0.1674, 0.7271, 0.9043], ["O", 0.8613, 0.3606, 0.8527], ["O", 0.1324, 0.297, 0.7911], ["O", 0.1502, 0.0749, 0.8537], ["O", 0.4583, 0.2523, 0.5444], ["O", 0.3888, 0.8208, 0.6992], ["Zr", 0.2291, 0.236, 0.8507], ["O", 0.0083, 0.1753, 0.6128], ["Zr", 0.0155, 0.4501, 0.8131], ["Zr", 0.2329, 0.4478, 0.6391], ["O", 0.8742, 0.3872, 0.769], ["O", 0.8985, 0.089, 0.8769], ["O", 0.5145, 0.7288, 0.5372], ["O", 0.6181, 0.3989, 0.6855]]}, "structure_after_r2scan": {"lattice_angstrom": [[10.88, 0.0, 0.0], [0.0, 10.88, 0.0], [0.0, 0.0, 30.276]], "sites_fractional": [["Si", 0.0051, 0.0222, 0.4501], ["Si", 0.212, 0.2255, 0.45], ["Si", 0.9819, 0.4799, 0.45], ["Si", 0.2735, 0.7837, 0.4514], ["Si", 0.4937, 0.9759, 0.4492], ["Si", 0.7853, 0.2643, 0.4561], ["Si", 0.5153, 0.5257, 0.45], ["Si", 0.7248, 0.729, 0.4447], ["Si", 0.1203, 0.3725, 0.4039], ["Si", 0.3756, 0.1267, 0.4103], ["Si", 0.1204, 0.8781, 0.4079], ["Si", 0.3744, 0.6326, 0.4057], ["Si", 0.627, 0.3699, 0.4122], ["Si", 0.8751, 0.1317, 0.4031], ["Si", 0.6206, 0.8707, 0.4002], ["Si", 0.8749, 0.6215, 0.4051], ["Si", 0.9996, 0.2509, 0.3574], ["Si", 0.2513, 0.0012, 0.3618], ["Si", 0.0009, 0.7494, 0.3609], ["Si", 0.2497, 0.5011, 0.3609], ["Si", 0.5011, 0.2505, 0.363], ["Si", 0.7507, 0.0017, 0.3594], ["Si", 0.496, 0.7477, 0.3569], ["Si", 0.7462, 0.4949, 0.3613], ["Si", 0.125, 0.125, 0.3144], ["Si", 0.375, 0.375, 0.3144], ["Si", 0.125, 0.625, 0.3144], ["Si", 0.375, 0.875, 0.3144], ["Si", 0.625, 0.125, 0.3144], ["Si", 0.875, 0.375, 0.3144], ["Si", 0.625, 0.625, 0.3144], ["Si", 0.875, 0.875, 0.3144], ["Si", 0.0, 0.0, 0.2695], ["Si", 0.25, 0.25, 0.2695], ["Si", 0.0, 0.5, 0.2695], ["Si", 0.25, 0.75, 0.2695], ["Si", 0.5, 0.0, 0.2695], ["Si", 0.75, 0.25, 0.2695], ["Si", 0.5, 0.5, 0.2695], ["Si", 0.75, 0.75, 0.2695], ["Si", 0.125, 0.375, 0.2246], ["Si", 0.375, 0.125, 0.2246], ["Si", 0.125, 0.875, 0.2246], ["Si", 0.375, 0.625, 0.2246], ["Si", 0.625, 0.375, 0.2246], ["Si", 0.875, 0.125, 0.2246], ["Si", 0.625, 0.875, 0.2246], ["Si", 0.875, 0.625, 0.2246], ["Si", 0.0, 0.25, 0.1797], ["Si", 0.25, 0.0, 0.1797], ["Si", 0.0, 0.75, 0.1797], ["Si", 0.25, 0.5, 0.1797], ["Si", 0.5, 0.25, 0.1797], ["Si", 0.75, 0.0, 0.1797], ["Si", 0.5, 0.75, 0.1797], ["Si", 0.75, 0.5, 0.1797], ["Si", 0.125, 0.125, 0.1348], ["Si", 0.375, 0.375, 0.1348], ["Si", 0.125, 0.625, 0.1348], ["Si", 0.375, 0.875, 0.1348], ["Si", 0.625, 0.125, 0.1348], ["Si", 0.875, 0.375, 0.1348], ["Si", 0.625, 0.625, 0.1348], ["Si", 0.875, 0.875, 0.1348], ["Si", 0.0018, 0.9958, 0.0885], ["Si", 0.2534, 0.2483, 0.0881], ["Si", 0.0022, 0.4973, 0.0892], ["Si", 0.2504, 0.7505, 0.0877], ["Si", 0.4966, 0.0016, 0.0887], ["Si", 0.7544, 0.2494, 0.09], ["Si", 0.498, 0.4997, 0.0894], ["Si", 0.752, 0.7506, 0.0903], ["Si", 0.1294, 0.3745, 0.0429], ["Si", 0.3737, 0.123, 0.0395], ["Si", 0.1246, 0.8726, 0.0401], ["Si", 0.3738, 0.6222, 0.042], ["Si", 0.6319, 0.3792, 0.0464], ["Si", 0.8775, 0.1228, 0.0441], ["Si", 0.6273, 0.8772, 0.0462], ["Si", 0.8775, 0.6258, 0.0456], ["Si", 0.0252, 0.2252, 0.0012], ["Si", 0.2271, 0.0151, 0.9932], ["Si", 0.0109, 0.728, 0.9972], ["Si", 0.2259, 0.5215, 0.9956], ["Si", 0.5299, 0.2365, 0.0032], ["Si", 0.7275, 0.0218, 0.0011], ["Si", 0.5285, 0.7291, 0.0038], ["Si", 0.7364, 0.5228, 0.001], ["O", 0.8826, 0.3774, 0.4687], ["O", 0.7234, 0.8536, 0.5732], ["O", 0.2582, 0.1044, 0.6386], ["O", 0.2706, 0.7375, 0.5921], ["O", 0.3483, 0.2467, 0.8927], ["Zr", 0.3404, 0.3907, 0.5359], ["O", 0.0376, 0.4785, 0.6474], ["O", 0.6296, 0.5032, 0.5482], ["O", 0.2999, 0.3145, 0.6033], ["O", 0.5752, 0.3563, 0.8547], ["O", 0.6677, 0.1903, 0.7482], ["Ta", 0.0213, 0.8543, 0.7079], ["O", 0.1156, 0.1169, 0.4647], ["O", 0.8812, 0.6455, 0.8304], ["Zr", 0.0839, 0.1199, 0.6649], ["O", 0.4961, 0.8313, 0.6126], ["Zr", 0.3727, 0.8379, 0.5492], ["Zr", 0.5489, 0.8206, 0.733], ["Zr", 0.8884, 0.592, 0.6306], ["O", 0.6902, 0.6963, 0.7589], ["Zr", 0.6758, 0.684, 0.5439], ["O", 0.265, 0.593, 0.6835], ["O", 0.8425, 0.8799, 0.8513], ["O", 0.1347, 0.7743, 0.7458], ["O", 0.3578, 0.2015, 0.7981], ["O", 0.3567, 0.7287, 0.8751], ["O", 0.7162, 0.0745, 0.5808], ["O", 0.4258, 0.5246, 0.6184], ["Zr", 0.2392, 0.9013, 0.8819], ["O", 0.1566, 0.5928, 0.8211], ["O", 0.4029, 0.2187, 0.7067], ["O", 0.581, 0.267, 0.6177], ["O", 0.6385, 0.8238, 0.8839], ["Zr", 0.6726, 0.5424, 0.7199], ["O", 0.2683, 0.4833, 0.9449], ["O", 0.1976, 0.5009, 0.5703], ["Zr", 0.2326, 0.6212, 0.7518], ["O", 0.1001, 0.384, 0.8685], ["O", 0.6384, 0.1162, 0.8445], ["Ta", 0.268, 0.2715, 0.7461], ["O", 0.549, 0.6588, 0.6909], ["O", 0.4275, 0.494, 0.4916], ["O", 0.0049, 0.5636, 0.8958], ["Zr", 0.7523, 0.991, 0.519], ["O", 0.9618, 0.6611, 0.5754], ["O", 0.7926, 0.4748, 0.9537], ["O", 0.9445, 0.7717, 0.9508], ["O", 0.4573, 0.9967, 0.7449], ["O", 0.334, 0.4384, 0.76], ["O", 0.0757, 0.8693, 0.8481], ["Zr", 0.7365, 0.2939, 0.8061], ["Zr", 0.8055, 0.218, 0.6093], ["Zr", 0.3348, 0.013, 0.6915], ["Zr", 0.4684, 0.5087, 0.8043], ["O", 0.3837, 0.9672, 0.8479], ["Zr", 0.9839, 0.4046, 0.7105], ["O", 0.3525, 0.4646, 0.8563], ["O", 0.1257, 0.1234, 0.9852], ["O", 0.5, 0.0624, 0.6499], ["Ta", 0.4648, 0.3747, 0.9009], ["O", 0.4086, 0.6632, 0.774], ["O", 0.0498, 0.5528, 0.4908], ["Ta", 0.51, 0.7058, 0.8992], ["O", 0.9379, 0.9987, 0.6792], ["O", 0.5095, 0.5431, 0.9187], ["O", 0.0665, 0.5202, 0.7508], ["Zr", 0.4115, 0.163, 0.5961], ["O", 0.9486, 0.7347, 0.6732], ["O", 0.1722, 0.332, 0.6915], ["O", 0.5857, 0.9962, 0.4909], ["Zr", 0.7327, 0.0015, 0.8881], ["Zr", 0.9191, 0.4048, 0.9139], ["Zr", 0.1163, 0.641, 0.5429], ["O", 0.8371, 0.5167, 0.6935], ["O", 0.7998, 0.4009, 0.613], ["Zr", 0.4932, 0.0497, 0.8077], ["O", 0.6264, 0.1285, 0.9894], ["O", 0.62, 0.4375, 0.7744], ["O", 0.7438, 0.1408, 0.6666], ["O", 0.9256, 0.9788, 0.4929], ["O", 0.3802, 0.0132, 0.5608], ["Zr", 0.2045, 0.5656, 0.8864], ["O", 0.6115, 0.8932, 0.7953], ["O", 0.9736, 0.2799, 0.9548], ["O", 0.6704, 0.902, 0.6921], ["O", 0.6375, 0.6321, 0.9893], ["O", 0.762, 0.7899, 0.4928], ["O", 0.199, 0.1098, 0.7275], ["O", 0.9337, 0.9377, 0.7592], ["O", 0.7616, 0.976, 0.9515], ["Zr", 0.7163, 0.7495, 0.8217], ["O", 0.7094, 0.6277, 0.6149], ["Zr", 0.6081, 0.4561, 0.6089], ["O", 0.1533, 0.9294, 0.6768], ["Zr", 0.9721, 0.0219, 0.8276], ["O", 0.9544, 0.2192, 0.7086], ["O", 0.8647, 0.1508, 0.7921], ["Zr", 0.398, 0.6971, 0.6455], ["O", 0.7641, 0.1795, 0.4996], ["O", 0.112, 0.6184, 0.9862], ["O", 0.5099, 0.3067, 0.9558], ["O", 0.2357, 0.3009, 0.4954], ["O", 0.4803, 0.7801, 0.9556], ["Zr", 0.5783, 0.2253, 0.687], ["Zr", 0.9736, 0.7485, 0.8857], ["O", 0.2294, 0.753, 0.5034], ["Zr", 0.8323, 0.0872, 0.7281], ["O", 0.5821, 0.6307, 0.8416], ["Zr", 0.6423, 0.9394, 0.6267], ["O", 0.3816, 0.8839, 0.4692], ["O", 0.6307, 0.6202, 0.465], ["O", 0.2572, 0.9645, 0.943], ["O", 0.1541, 0.7376, 0.9057], ["O", 0.8479, 0.3739, 0.8542], ["O", 0.1343, 0.2996, 0.7866], ["O", 0.1402, 0.085, 0.8525], ["O", 0.4569, 0.26, 0.5426], ["O", 0.383, 0.8297, 0.6948], ["Zr", 0.2168, 0.247, 0.8474], ["O", 0.9813, 0.1834, 0.6151], ["Zr", 0.9918, 0.4885, 0.8156], ["Zr", 0.2256, 0.452, 0.6375], ["O", 0.869, 0.3994, 0.7711], ["O", 0.8853, 0.0942, 0.8782], ["O", 0.5113, 0.7355, 0.5328], ["O", 0.6009, 0.4072, 0.6833]]}, "definitions": "The barrier for holes is the channel's valence edge less the insulator's, and that for electrons is the insulator's conduction edge less the channel's. By our own rule, the glass's valence edge passes over one filled level for every 20 anions, which in oxides usually puts it 0.2 to 0.7 eV under the highest, and with nitrogen can put it further. Its conduction edge passes over up to as many empty levels that are spread over fewer than ten atoms.", "run_times": ["r²SCAN and HSE06 on the channel's crystal in our DFT code (8 atoms): 26 s on 16 vCPUs (Intel Xeon).", "melt, quench and vibrations of the glass with PET-MAD, 6 runs (107 atoms): 2,308 to 2,404 s each on 4 vCPUs (AMD EPYC).", "r²SCAN relaxation of the glass in our DFT code, 6 runs (107 atoms): 113 to 614 s each on 16 vCPUs (AMD EPYC, Intel Xeon).", "levels of the glass in our DFT code, once with HSE06 and twice with dielectric-dependent PBE0, 6 runs (107 atoms): 336 to 632 s each on 16 vCPUs (AMD EPYC, Intel Xeon).", "melt and quench of the insulator on the channel with PET-MAD, 10 runs (214 atoms): 553 to 1,282 s each on 16 vCPUs (AMD EPYC, Intel Xeon).", "r²SCAN relaxation of the stack in our DFT code, 10 runs (214 atoms): 84 to 175 s each on 16 vCPUs (AMD EPYC, Intel Xeon)."]}